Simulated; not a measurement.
{"formula": "ZrTi2N4", "space_group": "Cmcm", "property": "surface energy and work function", "of": {"face": "(0 0 1)", "termination": "half a plane of ZrN, with N at 1.32 Å beneath it as cut"}, "method": {"name": "r²SCAN on a slab", "program": "dft", "known_error": "In our r²SCAN tests, work functions were 0.2 eV too low on average and up to 0.7 (37 faces of 16 crystals), and five elements' mean surface energies within 21% of measurement; compounds' are untested."}, "notes": ["The surface stress is rough: in our test on one face of a metal, it went from 0.8 to 1.9 N/m with the mesh and the thickness.", "The cut leaves half of one plane on each side, and a face that ends in a whole plane can have very different values.", "The cut breaks 20.6 Zr–N (2.30 to 2.73 Å) and 6.9 Ti–N (2.00 Å) bonds per nm², for the two new faces together.", "The slab is bare and stoichiometric. A learned potential (PET-OMat) chose its cut and starting positions, from which r²SCAN relaxed it. A reconstruction may have been missed, and no other thickness was tried."], "caution": "The crystal's structure or ground state is in some doubt; see the notes after the results.", "structure": {"cell": {"a": 2.979, "b": 9.775, "c": 9.973}, "sites": [["Zr", "4c", 0, 0.1143, 0.25], ["Ti", "8f", 0, 0.3679, 0.0696], ["N", "4a", 0, 0, 0], ["N", "4c", 0, 0.4573, 0.25], ["N", "8f", 0, 0.2681, 0.6177]], "relaxed_in": "r²SCAN", "starting_structure": "a calculated one from the Alexandria database", "slab": {"atoms": 56, "thickness_A": 19.9, "surface_cell": {"a": 2.98, "b": 9.78, "gamma": 90.0}}}, "values": {"surface_energy_J_per_m2": 1.67, "work_function_eV": 5.17, "tensile_surface_stress_averaged_over_directions_N_per_m": -3.6, "outer_atoms_move_out_from_slab_middle_A": {"N": 0.04, "Zr": -0.41}}, "ground_state": {"method": "r²SCAN", "program": "dft", "energy_above_hull_meV_per_atom": 12, "magnetic_order": "none"}, "notes_on_the_results": {"notes": ["The slab has a gap of 0.18 eV, at whose middle the Fermi level is taken.", "The remaining notes are on the crystal's structure and ground state.", "The ground state's bands, in r²SCAN, touch or overlap only slightly, and that functional can close a real gap."]}, "run_times": {"this_property": ["The learned potential PET-OMat, first guess at the structure, which DFT may not use (14 atoms): 8 s on 4 vCPUs (Intel Xeon).", "The learned potential PET-OMat, screening and relaxations of candidate slabs, 3 runs (at most 112 atoms): from 70 s (1 face) to 6.6 min (13 faces) on 16 vCPUs, summing to 9.0 min.", "r²SCAN relaxation in a fixed cell (70 atoms, 24 k-points, cell with vacuum, 6 steps): 5 s on one H100 GPU.", "r²SCAN single point (70 atoms, 54 k-points, cell with vacuum): 4 s on one H100 GPU.", "r²SCAN single point (14 atoms, 1,620 k-points): 90 s on 4 vCPUs (Intel Xeon Platinum 8488C).", "r²SCAN single point (28 atoms, 798 k-points): 25 s on 16 vCPUs (AMD EPYC).", "r²SCAN relaxation in a fixed cell, 2 runs (cell with vacuum): 90 s (56 atoms, 52 k-points, 7 steps) and 94 s (98 atoms, 16 k-points, 6 steps) on 16 vCPUs (AMD EPYC).", "r²SCAN single point, 3 runs: from 63 s (14 atoms, 1,584 k-points) to 96 s (98 atoms, 36 k-points, cell with vacuum) on 16 vCPUs (AMD EPYC), summing to 4.0 min.", "r²SCAN single point with band energies (56 atoms, 114 k-points, bands at 27 k-points, cell with vacuum): 2.0 min on 16 vCPUs (AMD EPYC).", "Together these used 5.0 vCPU-hours and 9 s of an H100.", "These runs were for 3 cuts of its faces together."]}}